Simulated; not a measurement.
{"formula": "Mn5SiB2", "space_group": "I4/mcm", "property": "Bader charges", "method": {"name": "r²SCAN, with Bader's analysis of the density", "program": "our DFT code", "known_error": "In our tests on over 100 crystals, our DFT code's and VASP's mean charges of an element differed by 0.01 e in the median, and by about 0.3 e at most, in perchlorates, where our DFT code's match a calculation with all the electrons."}, "notes": ["Sites are numbered by element in the order of the structure's list, and are given only where an element's atoms differ by 0.05 e or more.", "A Bader charge is not an oxidation state: in a salt it's usually smaller, and in an alloy it also counts how the atoms share the space.", "Our own script averages the atoms' charges, and gives any maximum of the density on a bond between two like atoms of a non-metal or metalloid to those atoms.", "Electrons between the atoms, as in an electride, count as an atom's unless the density has a maximum there.", "The remaining notes are on the crystal's structure and ground state.", "r²SCAN can give a metal moments that are too large, or that the real one lacks, and can choose the wrong order."], "values": {"mean_charges_e": {"Mn": 0.47, "Si": -0.67, "B": -0.84}, "charges_of_unlike_sites_e": {"Mn1": 0.38, "Mn2": 0.49}, "mean_basin_volumes_Å3": {"Mn": 10.1, "Si": 13.8, "B": 8.5}}, "structure": {"cell": {"a": 5.584, "c": 10.397}, "sites": [["Mn", "4c", 0, 0, 0], ["Mn", "16l", 0.1698, 0.6698, 0.1364], ["Si", "4a", 0, 0, 0.25], ["B", "8h", 0.3816, 0.8816, 0]], "relaxed_in": "r²SCAN", "starting_structure": "a calculated one from the Materials Project"}, "ground_state": {"method": "r²SCAN", "program": "our DFT code", "energy_above_hull_meV_per_atom": 28, "magnetic_order": "ferromagnetic"}, "run_times": {"this_property": ["Our DFT code, r²SCAN single point with Bader charges (16 atoms, 600 k-points, spin-polarised): 24 s on 16 vCPUs (AMD EPYC)."]}}